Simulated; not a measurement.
{"formula": "ZrTiFe2", "space_group": "P4/mmm", "property": "plasma frequency and Fermi velocity", "method": {"name": "r²SCAN", "program": "The DFT code and BoltzTraP2 26.3.1", "known_error": "In our tests on 28 metals, its plasma frequencies missed the measured ones by 13% in the median and were mostly too high, most of all in the magnets Fe and FeSn, at 1.7 and 2.6 times the measured."}, "notes": ["BoltzTraP2 interpolated the bands from 315 irreducible k-points. The sums over the Fermi surface are at 300 K, without spin–orbit coupling. The plasma frequency is Drude's, unscreened. All electrons are taken to have one mean free path λ, which isn't calculated. Correlations that make electrons heavier are left out.", "These are the figures of the magnetic order that is given, and can change much with that order.", "The remaining notes are on the crystal's structure and ground state.", "r²SCAN puts the magnetic metals Cr, Fe and Co too low in energy beside many of their compounds, so one that has been made can seem unstable, most of all where that element is among its competing phases.", "r²SCAN can give a metal moments that are too large, or that the real one lacks, and can choose the wrong order."], "values": {"plasma_frequency_eV": 5.6, "rms_fermi_velocity_1e5_m_per_s": 5.26, "resistivity_times_mean_free_path_1e-16_ohm_m2": 8.87, "lowest_plasma_frequency_eV": 5.56, "highest_plasma_frequency_eV": 5.62, "resistivity_times_mean_free_path_along_best_axis_1e-16_ohm_m2": 8.85, "resistivity_times_mean_free_path_along_worst_axis_1e-16_ohm_m2": 8.87, "spin_polarisation_of_current_percent": 24}, "structure": {"cell": {"a": 4.407, "c": 3.127}, "sites": [["Zr", "1a", 0, 0, 0], ["Ti", "1c", 0.5, 0.5, 0], ["Fe", "2e", 0, 0.5, 0.5]], "relaxed_in": "r²SCAN", "starting_structure": "a calculated one from the Alexandria database"}, "ground_state": {"method": "r²SCAN", "program": "dft", "energy_above_hull_meV_per_atom": 118, "magnetic_order": "ferrimagnetic"}, "notes_on_the_results": {"notes": ["The plasma frequency is 5.62 eV in the ab plane and 5.56 along c, with a root mean square of 5.60.", "The resistivity times λ is 8.87 × 10⁻¹⁶ Ω m² in the ab plane and 8.85 along c, with a harmonic mean of 8.87.", "The mean plasma frequency is 4.42 eV for the majority spin and 3.45 eV for the minority spin, which add in squares. In these sums the two spins have 0.26 and 0.39 states per eV and atom, with root-mean-square velocities of 6.56 and 4.18 × 10⁵ m/s. With one relaxation time, the current's spin polarisation is 24%, in favour of the majority spin."]}, "run_times": {"this_property": ["r²SCAN single point with band energies, 3 runs (4 atoms, 3,584 k-points, spin-polarised): from 15 s (bands at 315 k-points) to 19 s (bands at 320 k-points) on 16 vCPUs (Intel Xeon), summing to 51 s.", "BoltzTraP2, band interpolation and Boltzmann transport, 2 runs (4 atoms, 12 bands): 12 s (315 irreducible k-points) and 14 s (125 irreducible k-points) on 4 vCPUs (Intel Xeon).", "Together these used 15 vCPU-minutes."]}}